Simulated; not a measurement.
{"formula": "Ca2LaPt2", "space_group": "P2_1/m", "property": "Bader charges", "method": {"name": "r²SCAN, with Bader's analysis of the density", "program": "our DFT code", "known_error": "In our tests on over 100 crystals, our DFT code's and VASP's mean charges of an element differed by 0.01 e in the median, and by about 0.3 e at most, in perchlorates, where our DFT code's match a calculation with all the electrons."}, "notes": ["Sites are numbered by element in the order of the structure's list, and are given only where an element's atoms differ by 0.05 e or more.", "A Bader charge is not an oxidation state: in a salt it's usually smaller, and in an alloy it also counts how the atoms share the space.", "Our own script averages the atoms' charges, and gives any maximum of the density on a bond between two like atoms of a non-metal or metalloid to those atoms.", "Electrons between the atoms, as in an electride, count as an atom's unless the density has a maximum there.", "The values leave out spin–orbit coupling."], "values": {"mean_charges_e": {"Ca": 1.25, "La": 1.48, "Pt": -1.99}, "charges_of_unlike_sites_e": {"Ca1": 1.33, "Ca2": 1.17, "Pt1": -2.39, "Pt2": -1.58}, "mean_basin_volumes_Å3": {"Ca": 18.2, "La": 22.7, "Pt": 40.2}}, "structure": {"cell": {"a": 5.762, "b": 4.421, "c": 11.17, "beta": 101.51}, "sites": [["Ca", "2e", 0.0498, 0.25, 0.2853], ["Ca", "2e", 0.7123, 0.25, 0.9624], ["La", "2e", 0.4085, 0.25, 0.6282], ["Pt", "2e", 0.503, 0.25, 0.1879], ["Pt", "2e", 0.8558, 0.25, 0.5294]], "relaxed_in": "r²SCAN", "starting_structure": "a calculated one from the Alexandria database"}, "ground_state": {"method": "r²SCAN", "program": "our DFT code", "energy_above_hull_meV_per_atom": 28, "magnetic_order": "none"}, "run_times": {"this_property": ["Our DFT code, r²SCAN single point with Bader charges (10 atoms, 324 k-points): 16 s on 16 vCPUs (AMD EPYC)."]}}